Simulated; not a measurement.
{"formula": "CsAg2YBr6", "space_group": "R3", "property": "spin–orbit splittings at the band edges", "method": {"name": "r²SCAN with spin–orbit coupling", "program": "dft", "known_error": "In our tests on 11 semiconductors with no atom heavier than tellurium, r²SCAN's split-off energies were typically 5% under the measured ones (in Carrier and Wei, arXiv:cond-mat/0403409), while its gaps are usually too narrow, and its spin splittings have had only one test against measurement (Sakano et al., arXiv:1205.3005)."}, "notes": ["The bands, and so the gap, were made self-consistent with spin–orbit coupling, with no atom moved.", "Coordinates of k are in the reciprocal axes of the conventional cell.", "The remaining notes are on the crystal's structure and ground state.", "r²SCAN+rVV10 puts Cu's and Ag's filled d levels too high, so such a compound's gap is typically 1 to 2 eV too narrow, and can close."], "caution": "The crystal's structure or ground state is in some doubt; see the notes after the results.", "values": {"r²SCAN_gap_without_the_coupling_eV": 2.46, "r²SCAN_gap_with_the_coupling_eV": 2.43, "valence_top_at": "near k = (0, 0, 0.5)", "conduction_bottom_at": "Γ", "valence_spin_splitting_meV": 41, "conduction_spin_splitting_meV": 0, "conduction_spin_splitting_coefficient_α_eV_Å": "under 0.05"}, "structure": {"cell": {"a": 7.359, "c": 20.321}, "sites": [["Cs", "3a", 0, 0, 0], ["Ag", "3a", 0, 0, 0.2044], ["Ag", "3a", 0, 0, 0.7303], ["Y", "3a", 0, 0, 0.5431], ["Br", "9b", -0.0014, 0.6555, 0.138], ["Br", "9b", 0.128, 0.3355, 0.2988]], "relaxed_in": "r²SCAN+rVV10", "starting_structure": "a calculated one from the Alexandria database"}, "ground_state": {"method": "r²SCAN+rVV10", "program": "dft", "energy_above_hull_meV_per_atom": 56, "magnetic_order": "none"}, "notes_on_the_results": {"notes": ["Without the coupling, neither edge is a threefold level that lies clear of the other bands, so no split-off energy is given.", "Spins at the valence edge: the band's two branches lie 41 meV apart. The edge lies 0.155 Å⁻¹ from Γ, where time reversal makes them meet, and 115 meV higher than the band there. That is more than the splitting, so the edge has been moved by something else, and no linear coefficient describes it. Close to Γ the band's branches part by 2αk, with α of 1.23 eV Å along [0 0 1] and next to nothing across it, which doesn't count as the edge's.", "Spins at the conduction edge: the band's two branches lie within 1 meV of each other. Near Γ they have no splitting that is linear in k, or one with a coefficient under 0.05 eV Å. The fit gives about 0.038, which is too small to be resolved here.", "The remaining notes are on the crystal's structure and ground state.", "The crystal's relaxation moved far from the starting structure."]}, "run_times": {"this_property": ["r²SCAN single point, 2 runs (10 atoms): 7 s (3×3×3 k-mesh) and 14 s (5×5×5 k-mesh) on 4 vCPUs (Intel Xeon).", "r²SCAN single point with band energies, 5 runs (10 atoms, 3×3×3 k-mesh): from 12 s (bands at 22 k-points) to 21 s (bands at 7 k-points) on 4 vCPUs (Intel Xeon), summing to 80 s.", "r²SCAN+SOC single point with band energies (10 atoms, 3×3×3 k-mesh, with a search for the band edges over many further k-points): 50 s on 16 vCPUs (Intel Xeon).", "Together these used 20 vCPU-minutes."]}}